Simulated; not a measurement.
{"formula": "RbCH4", "space_group": "Pnma", "property": "band gap", "method": {"name": "HSE06, without phonons or spin–orbit coupling", "program": "dft", "known_error": "In our tests HSE06 closed several narrow gaps, of up to 0.3 eV, and an optical one of 0.75 eV. A zero can also be false where the real crystal has a lower symmetry."}, "caution": "The crystal's structure or ground state is in some doubt; see the notes after the results.", "values": {"band_gap_eV": 0.0}, "structure": {"cell": {"a": 24.783, "b": 4.806, "c": 4.753}, "sites": [["Rb", "4c", 0.1725, 0.25, -0.3019], ["C", "4c", 0.0301, 0.25, 0.7162], ["H", "4c", 0.0439, 0.25, 0.4984], ["H", "4c", 0.4861, 0.25, 0.7815], ["H", "8d", 0.0448, 0.0643, 0.8235]], "relaxed_in": "r²SCAN+rVV10", "starting_structure": "a calculated one from the Alexandria database"}, "ground_state": {"method": "r²SCAN+rVV10", "program": "dft", "energy_above_hull_meV_per_atom": 64, "band_gap_eV": 0.0, "magnetic_order": "none"}, "notes_on_the_results": {"notes": ["The remaining notes are on the crystal's structure and ground state.", "The crystal's relaxation moved far from the starting structure."]}, "run_times": {"this_property": ["HSE06 single point with band energies (24 atoms, 30 k-points, bands at 8 k-points): 30 s on 32 vCPUs (Intel Xeon)."]}}